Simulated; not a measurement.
{"material": "an amorphous solid of 11.0% Si, 89.0% Te by atoms", "nominal_atomic_percent": {"Si": 11.0, "Te": 89.0}, "how_its_cells_were_made": "A learned potential (a NEP) cooled 6 melts of about 100 atoms (starting temperature 1200 K) at 0.7 K/ps, under 0.3 GPa, and another, PET-MAD, annealed them. VASP, in r²SCAN+rVV10 without spin, then relaxed each glass's atoms and volume at 0 K. The melts were cooled under a load, which was chosen to bring six trial glasses near their measured densities. So fast a quench leaves more disorder than a real glass has, and the composition may really crystallise or unmix.", "cell": "Number 1 of 6. One cell's values scatter about the glass's.", "atoms_in_the_cell": {"Si": 11, "Te": 89}, "structure": {"method": "A learned potential's quench, last relaxed in r²SCAN+rVV10 by our DFT code.", "cubic_cell_side_angstrom": 15.31, "positions_angstrom": {"Si": [[10.22, 11.55, 10.33], [9.24, 15.01, 5.76], [7.27, 14.09, 6.72], [1.28, 12.14, 14.0], [9.89, 6.69, 4.24], [2.71, 13.32, 10.95], [12.93, 1.75, 13.4], [7.4, 10.67, 11.85], [6.25, 1.71, 5.45], [9.0, 6.33, 7.67], [0.01, 0.46, 15.29]], "Te": [[8.52, 9.65, 2.08], [4.86, 11.19, 5.19], [3.98, 3.78, 11.3], [11.58, 2.93, 6.68], [5.56, 1.61, 1.08], [10.49, 9.7, 13.83], [14.9, 4.42, 8.19], [13.19, 11.91, 8.07], [7.37, 3.77, 1.6], [12.21, 2.35, 2.65], [9.39, 9.13, 4.69], [7.34, 10.64, 14.39], [6.05, 7.35, 11.5], [0.6, 7.5, 3.96], [4.71, 0.93, 12.03], [8.85, 1.59, 11.45], [1.96, 11.83, 3.78], [7.32, 13.76, 1.94], [5.15, 12.1, 1.53], [3.0, 13.89, 2.22], [3.49, 13.03, 8.59], [9.33, 9.21, 10.92], [8.24, 12.93, 11.12], [14.52, 13.43, 3.85], [11.01, 7.81, 7.29], [0.09, 3.7, 10.78], [2.15, 7.58, 11.18], [4.46, 7.07, 5.58], [10.93, 0.39, 7.52], [6.19, 7.67, 1.96], [10.18, 13.08, 4.37], [6.71, 4.36, 11.11], [11.45, 5.55, 12.75], [0.97, 13.56, 7.62], [8.22, 5.28, 5.52], [10.78, 2.85, 14.28], [3.1, 10.48, 14.62], [2.66, 1.82, 6.46], [9.84, 6.04, 1.78], [9.53, 0.8, 0.49], [14.9, 8.19, 10.12], [13.43, 11.13, 5.37], [3.42, 8.21, 2.81], [0.88, 11.67, 11.55], [7.05, 7.74, 8.58], [5.29, 14.69, 5.27], [14.57, 11.93, 0.15], [10.37, 11.98, 7.84], [8.5, 1.61, 4.27], [12.24, 6.23, 5.0], [0.52, 0.57, 2.45], [13.14, 14.77, 14.46], [3.7, 9.41, 6.93], [3.32, 5.62, 1.68], [0.8, 10.16, 6.2], [0.72, 5.0, 2.77], [13.04, 9.33, 12.77], [6.97, 15.27, 8.97], [7.09, 1.12, 13.64], [12.45, 12.1, 11.28], [6.83, 7.42, 14.41], [4.77, 13.27, 12.39], [8.92, 13.24, 15.02], [0.08, 9.63, 1.64], [4.91, 5.93, 8.12], [11.98, 14.41, 2.79], [12.56, 5.15, 2.14], [1.61, 8.22, 13.79], [3.11, 2.75, 0.26], [1.56, 0.29, 11.32], [11.13, 10.92, 1.09], [15.07, 2.8, 14.3], [12.75, 9.0, 2.34], [7.22, 4.48, 14.14], [5.13, 10.05, 11.08], [12.9, 1.68, 10.89], [10.88, 15.01, 11.59], [4.49, 3.17, 4.44], [3.36, 4.9, 13.82], [13.65, 6.72, 13.86], [13.68, 2.37, 4.98], [0.08, 7.55, 7.48], [6.47, 2.49, 7.87], [9.71, 4.54, 9.34], [7.3, 11.58, 6.79], [2.1, 14.6, 14.25], [0.7, 0.85, 8.58], [12.0, 6.02, 10.01], [2.09, 4.5, 6.94]]}}, "density": {"method": "The volume that VASP's r²SCAN+rVV10 gave after the learned potential's quench.", "known_error": "It was about 4% under the measured density in 32 chalcogenide glasses and films.", "g_per_cm3": 5.4}, "thermal_conductivity": {"method": "Calculated by the harmonic theory of Allen and Feldman, in r²SCAN+rVV10 without spin, by our plane-wave PAW DFT code. That relaxed the cell's atoms again at its volume, to 0.003 eV/Å, and found its force constants by perturbation theory, at 300 eV and Γ. They were interpolated to 4×4×4 wavevectors. The long-ranged forces of the Born charges are left out in this cell, where the filled and empty levels at that k-point, which may be a defect's, lie within 0.5 eV, and the levels there are smeared by 0.05 eV. A mode's diffusivity sums its couplings to the others by the heat flux, and we gave that sum's delta function a Gaussian's standard deviation of 0.27 meV, which is four spacings of the lower half of the modes. The modes have Bose–Einstein statistics, and the structure is frozen at every temperature. Anharmonicity, the long free paths of sound waves, any electrons' heat and a film's interfaces are left out.", "known_error": "It usually reads low, and it failed its check on changes. For about 35 chalcogenide glasses and films at room temperature, it gave a median of about 0.75 of the measured value, and 0.6 to 1.15 for eight in ten. Most bulk selenides read about 0.7, as did Ge₂Sb₂Te₅, the best-measured film, while one laboratory's films and two Te-rich glasses mostly read high. It followed the changes among bulk Ge–Ga–Se glasses, but among like tellurides it did worse than assuming none. Other temperatures are unchecked, and many such glasses soften or crystallise below 600 K.", "cautions": ["Some of these results are doubtful; see the notes after them."], "at_300_k_w_per_m_k": 0.138, "along_x_y_and_z_at_300_k_w_per_m_k": [0.149, 0.125, 0.14], "by_temperature_w_per_m_k": {"100 K": 0.132, "150 K": 0.135, "200 K": 0.137, "250 K": 0.138, "300 K": 0.138, "400 K": 0.139, "500 K": 0.139, "600 K": 0.139}, "notes_on_the_results": {"cautions": ["In this cell, some interpolated modes away from Γ are imaginary, and are left out."]}}, "run_times": ["r²SCAN+rVV10 relaxation, perturbation theory and Allen–Feldman sums in our DFT code (100 atoms): 3,104 s on 16 vCPUs (AMD EPYC)."]}